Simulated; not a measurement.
{"formula": "InAsSe3", "space_group": "C2/m", "property": "point defect", "of": {"defect": "N on Se's site", "site": ["Se", "4i", 0.4313, 0, 0.8148]}, "method": {"name": "HSE06 supercell at one k-point, with the atoms held where r²SCAN+rVV10 left them after a search in PBEsol, and corrected for its size", "program": "VASP 6.6.1, with our DFT code for the band gap and the permittivities, and pydefect 0.10.1 for the correction"}, "notes": ["Only the nearest neighbours are listed, so longer bonds may be left out."], "caution": "Some of these results are doubtful; see the notes after them.", "structure": {"cell": {"a": 16.908, "b": 3.679, "c": 10.614, "beta": 117.26}, "sites": [["In", "4i", 0.1568, 0, 0.3894], ["As", "4i", 0.441, 0, 0.2337], ["Se", "4i", 0.1451, 0, 0.9233], ["Se", "4i", 0.3182, 0, 0.4097], ["Se", "4i", 0.4313, 0, 0.8148]], "relaxed_in": "r²SCAN+rVV10", "starting_structure": "a calculated one from the Alexandria database"}, "values": {"host_band_gap_eV": 0.88, "stable_charges": [2, 1, -1], "further_charges_may_be_stable": true, "transition_levels": [{"charges": "+2/+1", "above_valence_band_eV": 0.19, "below_conduction_band_eV": 0.69}, {"charges": "+1/-1", "above_valence_band_eV": 0.39, "below_conduction_band_eV": 0.49}]}, "ground_state": {"method": "r²SCAN+rVV10", "program": "our DFT code", "energy_above_hull_meV_per_atom": 102, "magnetic_order": "none"}, "notes_on_the_results": {"notes": ["Charges from +3 to −1 were calculated, in a supercell of 50 atoms whose images lie 10.6 Å apart. There, at one mean-value k-point, away from Γ, VASP relaxed 18 defect structures with PBEsol, and then, with r²SCAN+rVV10, the best at each charge that the defect held. A relaxation stops, often at its first step in the second functional, once it is predicted to gain under 4 meV more in the first or 8 meV in the second, and that gain is counted. One that runs out of steps may have up to 50 meV left. The size correction (after Kumagai and Oba) uses a static permittivity of 5.8 to 12.4 by axis, from our DFT code's perturbation theory with r²SCAN. That functional gives this crystal a direct gap of only 0.45 eV, so the permittivity is a rough one, from a coarse k-mesh that avoids the points of high symmetry. Of three sites it is on the one that is lowest at a charge of −1, by 0.45 and 1.19 eV in PBEsol. Its other charges were started only there, and on another site its levels may differ.", "VASP then ran HSE06 on five of the defect's structures and on the perfect cell, with the atoms held. Those are the states that were stable in r²SCAN or might become so, and the hybrid hasn't tested any other charge. The valence-band top is the perfect cell's highest level, moved by r²SCAN's step from its k-point to the true top, and the gap of 0.9 eV is HSE06's by our DFT code.", "As the Fermi level rises through the gap, the defect's charge goes from +2 to +1, then −1. (+2/+1) lies 0.19 eV above the valence-band top and 0.69 eV below the conduction-band bottom. (+1/−1) lies 0.39 eV above the valence-band top and 0.49 eV below the conduction-band bottom. It takes more than one electron at once, but there the charge 0 lies 0.02 eV higher, so near that a negative U isn't shown.", "Counting from the valence-band top, the study from r²SCAN+rVV10's energies, in the same gap, has (+2/0) at 0.14 eV; (0/−1) at 0.31 eV.", "At a charge of −1, it has 1 As at 1.76 Å and 2 In at 2.19 Å, where Se had 1 As at 2.44 Å and 2 In at 2.71 Å, and lies 1.2 Å off the site. At a charge of +1, it has 1 Se at 1.91 Å, 1 As at 1.92 Å and 2 In at 2.41 Å, where Se had 1 As at 2.44 Å and 2 In at 2.71 Å, and lies 0.5 Å off the site, and one Se atom has moved 1.9 Å towards the defect's site. At a charge of +2, with one unpaired electron and 73% of the atoms' spin on two Se, one N and one As, it has 1 As at 1.74 Å and 2 In at 2.19 Å, where Se had 1 As at 2.44 Å and 2 In at 2.71 Å, and lies 1.3 Å off the site, and one As atom has moved 1.2 Å off its site, and two Se have formed a bond of 2.39 Å.", "At a charge of +3 and −1 at least one starting structure didn't settle, or rearranged the whole cell, and is left out. That near the valence-band top, and at so high a charge, (+2/+1) may not lie in the gap at all, given the error of the correction for the cell's size.", "The remaining notes are on the crystal's structure and ground state.", "In r²SCAN+rVV10, a gap as narrow as this crystal's is often half the real one, or less."], "on_the_method": {"known_error": "Only two deep acceptors' levels were checked, which were 0.06 and 0.13 eV deeper than measured."}}, "run_times": {"this_property": ["Our DFT code, r²SCAN single point, 2 runs (10 atoms): 11 s (36 k-points) and 21 s (144 k-points) on 4 vCPUs (AMD EPYC).", "Our DFT code, r²SCAN single point with band energies, 2 runs (10 atoms, 81 k-points): 9 s (bands at 52 k-points) and 15 s (bands at 132 k-points) on 16 vCPUs (AMD EPYC).", "Our DFT code, r²SCAN single point with band energies, 3 runs (10 atoms, 81 k-points, bands at 10 k-points): 13 to 17 s each on 4 vCPUs (AMD EPYC), summing to 44 s.", "Our DFT code, HSE06 single point with band energies (10 atoms, 81 k-points, bands at 8 k-points): 4.2 min on 16 vCPUs (AMD EPYC).", "Our DFT code, r²SCAN single point with band energies (10 atoms, 81 k-points, bands at 4 k-points): 19 s on 4 vCPUs (Intel Xeon).", "Our DFT code, r²SCAN DFPT permittivity and Born charges with their ground state (10 atoms, 36 k-points): 2.7 min on 16 vCPUs (AMD EPYC).", "Our DFT code, r²SCAN DFPT Γ-point phonons with their ground state (10 atoms, 36 k-points): 16 min on 16 vCPUs (Intel Xeon).", "pydefect, finite-size charge corrections, 26 runs: 2 to 3 s each on 4 vCPUs (AMD EPYC), summing to 77 s.", "Its runs, timed or not, include those on the perfect crystal, and the semilocal search for the defect's structures."]}}